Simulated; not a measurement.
{"formula": "TiRh", "space_group": "Pm-3m", "property": "surface energy and work function", "of": {"face": "(1 1 1)", "terminations": ["Ti, with Rh at 0.89 Å beneath it as cut", "Rh, with Ti at 0.89 Å beneath it as cut"]}, "method": {"name": "r²SCAN on a slab", "program": "dft", "known_error": "In our r²SCAN tests, work functions were 0.2 eV too low on average and up to 0.7 (37 faces of 16 crystals), and five elements' mean surface energies within 21% of measurement; compounds' are untested."}, "notes": ["The surface stress is rough: in our test on one face of a metal, it went from 0.8 to 1.9 N/m with the mesh and the thickness.", "The cut breaks 36.3 Ti–Rh (2.68 Å), 18.1 Rh–Rh (3.09 Å) and 18.1 Ti–Ti (3.09 Å) bonds per nm², for the two new faces together.", "The slab's two sides differ, so its energy and stress are their means, and any pair of numbers is in the order of the terminations.", "The slab is bare and stoichiometric. A learned potential (PET-OMat) chose its cut and starting positions, from which r²SCAN relaxed it, with its middle held. A reconstruction may have been missed, and no other thickness was tried.", "The remaining notes are on the crystal's structure and ground state.", "A real form can lie above another if it is made at high pressure or temperature. DFT can also misrank two forms, as r²SCAN puts rutile above anatase, and hcp Co above bcc."], "values": {"mean_surface_energy_J_per_m2": 1.98, "work_function_eV": [2.89, 4.41], "mean_tensile_surface_stress_averaged_over_directions_N_per_m": 1.7, "outer_atoms_move_out_from_slab_middle_A": [{"Ti": -0.19}, {"Rh": -0.33}]}, "structure": {"cell": {"a": 3.09}, "sites": [["Ti", "1a", 0, 0, 0], ["Rh", "1b", 0.5, 0.5, 0.5]], "relaxed_in": "r²SCAN", "starting_structure": "a calculated one from the Materials Project", "slab": {"atoms": 18, "thickness_A": 16.1, "surface_cell": {"a": 4.37, "b": 4.37, "gamma": 60.0}}}, "ground_state": {"method": "r²SCAN", "program": "dft", "energy_above_hull_meV_per_atom": 46, "magnetic_order": "none"}, "notes_on_the_results": {"notes": ["Another cut of this face gives 1.91 J/m².", "Another cut of this face gives 1.97 J/m².", "The remaining notes are on the crystal's structure and ground state.", "The crystal lies 46 meV per atom above another structure of this formula, one built by analogy with a form of ZrRh, in space group Cmcm."]}, "run_times": {"this_property": ["The learned potential PET-OMat, first guess at the structure, which DFT may not use (2 atoms): 6 s on 4 vCPUs (AMD EPYC).", "The learned potential PET-OMat, screening and relaxations of candidate slabs, 3 runs (at most 112 atoms): from 15 s (1 face) to 49 s (7 faces) on 16 vCPUs (AMD EPYC), summing to 80 s.", "r²SCAN relaxation in a fixed cell, 7 runs (cell with vacuum): from 11 s (10 atoms, 144 k-points, 6 steps) to 32 s (36 atoms, 45 k-points, 5 steps) on 16 vCPUs, summing to 2.5 min.", "r²SCAN single point, 6 runs (cell with vacuum): from 18 s (20 atoms, 169 k-points) to 3.3 min (36 atoms, 104 k-points) on 16 vCPUs, summing to 5.5 min.", "r²SCAN single point, 7 runs: from 9 s (2 atoms, 6,804 k-points) to 45 s (4 atoms, 3,848 k-points) on 4 vCPUs, summing to 2.4 min.", "Together these used 2.7 vCPU-hours.", "These runs were for 7 cuts of its faces together."]}}